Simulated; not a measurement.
{"title": "Infrared bands before and after a step. PH₃(g) → PH₂* + H*, at the two atoms of one dimer (bare Si and bare Si) on Si₀.₇₅Ge₀.₂₅(001)-2×1", "sort": "dissociative adsorption", "process": "epitaxy on Si₀.₇₅Ge₀.₂₅ from the vapour, or its doping, pretreatment or contamination", "equation": "PH₃(g) → PH₂* + H*", "surface": "Si₀.₇₅Ge₀.₂₅(001)-2×1: rows of dimers, eight to a cell. It is clean. The site is the two atoms of one dimer (Si and Si), which are bare. In the equation, * marks a group on the surface.", "molecules": ["phosphine"], "series": [{"series": "dissociative adsorption, as the crystal changes (reaction: PH₃(g) → PH₂* + H*; face: (001)-2×1; cover of the other sites: none; site: the two atoms of one dimer)", "what_changes": "the crystal", "here": "Si₀.₇₅Ge₀.₂₅, at the two atoms of one dimer (bare Si and bare Si)"}, {"series": "dissociative adsorption, as the strain changes (reaction: PH₃(g) → PH₂* + H*; crystal: Si₀.₇₅Ge₀.₂₅; face: (001)-2×1; cover of the other sites: none; at the two atoms of one dimer (bare Si and bare Si))", "what_changes": "the strain", "here": "none"}, {"series": "dissociative adsorption, as the reaction changes (crystal: Si₀.₇₅Ge₀.₂₅; face: (001)-2×1; cover of the other sites: none; at the two atoms of one dimer (bare Si and bare Si))", "what_changes": "the reaction", "here": "PH₃(g) → PH₂* + H*"}], "method": {"structures": "The slab has 7 atomic layers, and was built at the weighted mean of the r²SCAN+rVV10 lattice constants of Si and Ge. Its atoms are in one fixed random arrangement, apart from the site's, and other arrangements would give other values. Its lowest two layers are held, as is the underside's ending of H. The top's reconstruction and cover were chosen, and weren't tested against others. A learned potential (or in a few steps a rule) proposed the step's product, and r²SCAN+rVV10 in our DFT code relaxed it and the surface before the step. Lower forms may exist. The periodic cell is 15.53 by 15.53 Å at 90°, with about 10 Å of vacuum along z. For this record each method relaxed all but the 64 held atoms again, in that same cell, by our quasi-Newton optimiser on VASP's forces, to 0.015 eV/Å unless a doubt says otherwise.", "dft": "Plane-wave PAW DFT in VASP 6.6.1, with a cutoff of 520 eV, the single k-point (0.25, 0.25), Gaussian smearing of 0.02 eV, a dipole correction, and no spin unless a note says so. The slab's Ge has no semicore shells, but for some or all of the atoms that move. A value is r²SCAN+rVV10's unless it names another method.", "vibrations": "Each method's force constants are from central differences of its forces, at ±0.03 Å, or ±0.015 Å for an H on C, N, O, F or another H. Only the atoms whose positions are listed move: the added and the reacting groups, some other groups whose bond to H the step stretches, shortens or turns, and some of the atoms that hold them. The others are held in place, and atoms that a translation of the slab relates share their constants.", "bands": "A band gathers nearby modes with one assignment, and gives their summed intensity and their mean wavenumber, weighted by the intensities of r²SCAN+rVV10's modes. Another method's modes, and those with every moving H replaced by D, are matched by overlap, and left out where that is poor. Modes under 300 cm⁻¹ aren't given, nor the slab's own, nor most that are dark because like groups move out of phase. A band's coupling is the kinetic energy that the held neighbours would have as free masses, as a share of its own. It's stated from 4%, where the band is less sure, and the band is left out from 8%, or from 30% for a ligand's own motion. Some that are given still lie among the slab's own phonons, and would mix with them.", "assignments": "Our code makes the assignments, by each bond's share of the potential energy and the bends' kinetic energies. Shares are rough for bends, and for bonds in a ring or a bridge, so a name with a share under half is unsure too. “On” lists a group's bonded neighbours, and a dash says nothing of a bond's order. Symmetric and antisymmetric compare a bridge's bonds to like atoms, and otherwise the like bonds of the atom that is named first. A force constant is the Cartesian one between the bond's two atoms, along the bond, and not a valence one.", "intensities": "An intensity is the usual double-harmonic one, per mole of cells, for only the named directions of the field. The normal one is from the slope of the whole cell's dipole, so it includes the slab's screening, and is that for a field in the vacuum. That slope is found from the forces in fields of ±0.1 V/Å. The in-plane one sums both directions, from PBEsol's Born charges by perturbation theory, with no dipole correction. These are rough on so few k-points, and what their sum misses zero by is taken off the slab's own heavy atoms. ", "anharmonicity": "“With anharmonicity” is an estimate for stretches of H, which takes each bond as a Morse oscillator whose exponent is from DFT's forces at ±0.06 Å, with one exponent for all of a carbon's H. It's rough for hydrogen-bonded groups."}, "known_errors": ["Against 31 measured bands of groups on semiconductors, r²SCAN+rVV10's wavenumbers (with anharmonicity for stretches of H, and otherwise harmonic) are a median 0.6% off, or 12 cm⁻¹, with 12 too high. 30 are within 6%, and the worst is 7% off. Of 23 differences of 20 cm⁻¹ or more between like bands, 23 have the right sign, and their median error is 30%. That passed our marks, which were a median of 2.5%, nine in ten within 6%, four signs in five, and differences to 50%.", "Intensities weren't checked on surfaces. In 21 measured bands of 8 small gases, r²SCAN+rVV10's are a median 18% off, and lie between 0.7 and 1.6 times the measured ones, which are themselves unsure by 10 to 20%.", "On 10 structures, letting one more shell of atoms move moved the bands above 1200 cm⁻¹ by a median of under 0.1% (at most 0.9%), and moved or split the lower ones by a median 0.7% (at most 7.4%). The former's intensities of over 10 km/mol changed by a median of under 1% (at most 87%).", "On 10 structures, a cutoff of 800 eV with finer grids (or on a metal a finer k-mesh and semicore shells) moved the bands above 1200 cm⁻¹ by a median 0.4% (at most 0.9%), and moved or split the lower ones by a median 0.2% (at most 2.1%). The former's intensities of over 10 km/mol changed by a median 3% (at most 25%).", "Wavenumbers are unscaled, and are for this one structure at rest, with its periodic images moving in phase. Overtones, Fermi resonances, line widths, temperature, other conformers and sites, and coupling to groups that are held are all left out."], "after_the_step": {"moving_atoms": "Si₂PH₃", "modes_given": "9 of 18", "bands": [{"assignment": "antisymmetric P–H stretch of PH₂ on Si", "at": "P145", "modes": 1, "harmonic_per_cm": {"r²SCAN+rVV10": 2356, "rev-vdW-DF2": 2268, "PBEsol": 2279}, "with_anharmonicity_per_cm": 2263, "harmonic_with_D_per_cm": 1693, "normal_intensity_km_per_mol": {"r²SCAN+rVV10": 3.1, "rev-vdW-DF2": 3.3, "PBEsol": 1.6}, "in_plane_intensity_km_per_mol": {"PBEsol": 3.1}, "bond_Å": {"r²SCAN+rVV10": 1.424, "rev-vdW-DF2": 1.437, "PBEsol": 1.44}, "force_constant_eV_per_Å2": 19.4}, {"assignment": "symmetric P–H stretch of PH₂ on Si", "at": "P145", "modes": 1, "harmonic_per_cm": {"r²SCAN+rVV10": 2343, "rev-vdW-DF2": 2252, "PBEsol": 2266}, "with_anharmonicity_per_cm": 2249, "harmonic_with_D_per_cm": 1680, "normal_intensity_km_per_mol": {"r²SCAN+rVV10": 0.5, "rev-vdW-DF2": 0.3, "PBEsol": 1.7}, "in_plane_intensity_km_per_mol": {"PBEsol": 12}, "bond_Å": {"r²SCAN+rVV10": 1.425, "rev-vdW-DF2": 1.438, "PBEsol": 1.439}, "force_constant_eV_per_Å2": 19.4}, {"assignment": "Si–H stretch of SiH on three Si", "at": "Si12", "modes": 1, "harmonic_per_cm": {"r²SCAN+rVV10": 2163, "rev-vdW-DF2": 2084, "PBEsol": 2098}, "with_anharmonicity_per_cm": 2083, "harmonic_with_D_per_cm": 1556, "normal_intensity_km_per_mol": {"r²SCAN+rVV10": 12, "rev-vdW-DF2": 12, "PBEsol": 9.2}, "in_plane_intensity_km_per_mol": {"PBEsol": 17}, "bond_Å": {"r²SCAN+rVV10": 1.491, "rev-vdW-DF2": 1.504, "PBEsol": 1.506}, "force_constant_eV_per_Å2": 16.2}, {"assignment": "scissor of PH₂ on Si", "at": "P145", "modes": 1, "harmonic_per_cm": {"r²SCAN+rVV10": 1074, "rev-vdW-DF2": 1045, "PBEsol": 1024}, "harmonic_with_D_per_cm": 771, "normal_intensity_km_per_mol": {"r²SCAN+rVV10": 2.5, "rev-vdW-DF2": 2.0, "PBEsol": 1.9}, "in_plane_intensity_km_per_mol": {"PBEsol": 34}}, {"assignment": "rock of PH₂ on Si", "at": "P145", "modes": 1, "harmonic_per_cm": {"r²SCAN+rVV10": 692, "rev-vdW-DF2": 668, "PBEsol": 659}, "harmonic_with_D_per_cm": 510, "normal_intensity_km_per_mol": {"r²SCAN+rVV10": 2.3, "rev-vdW-DF2": 2.1, "PBEsol": 2.3}, "in_plane_intensity_km_per_mol": {"PBEsol": 53}}, {"assignment": "wag of PH₂ on Si", "at": "P145", "modes": 1, "harmonic_per_cm": {"r²SCAN+rVV10": 636, "rev-vdW-DF2": 623, "PBEsol": 607}, "normal_intensity_km_per_mol": {"r²SCAN+rVV10": 1.3, "rev-vdW-DF2": 1.5, "PBEsol": 1.1}, "in_plane_intensity_km_per_mol": {"PBEsol": 97}}, {"assignment": "bend of SiH on three Si", "at": "Si12", "modes": 2, "harmonic_per_cm": {"r²SCAN+rVV10": 624, "rev-vdW-DF2": 596, "PBEsol": 588}, "range_per_cm": [611, 626], "harmonic_with_D_per_cm": 462, "normal_intensity_km_per_mol": {"r²SCAN+rVV10": 0.0, "rev-vdW-DF2": 0.1, "PBEsol": 0.0}, "in_plane_intensity_km_per_mol": {"PBEsol": 830}}, {"assignment": "Si–P stretch of PH₂ on Si", "at": "P145", "share_percent": 79, "mixed_with": "motion of the slab's own bonds (20%)", "modes": 1, "harmonic_per_cm": {"r²SCAN+rVV10": 466, "rev-vdW-DF2": 446, "PBEsol": 453}, "normal_intensity_km_per_mol": {"r²SCAN+rVV10": 2.5, "rev-vdW-DF2": 2.1, "PBEsol": 2.3}, "in_plane_intensity_km_per_mol": {"PBEsol": 8.3}, "bond_Å": {"r²SCAN+rVV10": 2.267, "rev-vdW-DF2": 2.285, "PBEsol": 2.272}, "force_constant_eV_per_Å2": 9.4}], "agreement": "rev-vdW-DF2's wavenumbers lie a mean 3.5% below r²SCAN+rVV10's, and it agrees on the order of 6 of 6 pairs of bands 20 to 200 cm⁻¹ apart. PBEsol's wavenumbers lie a mean 4.0% below r²SCAN+rVV10's, and it agrees on the order of 6 of 6 pairs of bands 20 to 200 cm⁻¹ apart.", "positions_Å": "Si11 8.47 7.83 13.86; Si12 10.87 7.77 13.84; P145 7.75 7.70 16.00; H146 11.46 7.78 15.21; H147 6.38 7.81 15.63; H148 7.88 9.10 16.24"}, "difference_spectrum": {"about": "r²SCAN+rVV10's harmonic spectrum of the moving groups alone, after the step less before, for a field along the normal, with Gaussian lines 20 cm⁻¹ wide at half height. These are its largest peaks above 950 cm⁻¹ that come from the bands given, each as the km/mol of one line of the same height. A band that only shifts makes a loss beside a gain, though one of the two can be too low or too weak to be listed. Gases aren't included. Nor are any groups that were held, whose intensities can change by as much or more, as an adsorbate screens or turns them.", "peaks": [{"per_cm": 2355, "gain": 3.3, "mostly": "antisymmetric P–H stretch of PH₂ on Si"}, {"per_cm": 2163, "gain": 12, "mostly": "Si–H stretch of SiH on three Si"}, {"per_cm": 1074, "gain": 2.5, "mostly": "scissor of PH₂ on Si"}]}, "notes": ["No bands were calculated before the step, where the reacting site has only bare atoms."], "run_times": ["r²SCAN+rVV10 relaxation in VASP, after a rough warm-up in PBEsol (148 atoms): 1,196 s on 32 vCPUs (AMD EPYC).", "r²SCAN+rVV10 force constants and dipole derivatives by finite differences in VASP, after a rough warm-up in PBEsol, 2 runs (148 atoms): 6,834 to 6,868 s each on 32 vCPUs (AMD EPYC).", "r²SCAN+rVV10 forces in two fields along the normal in VASP, after a rough warm-up in PBEsol (148 atoms): 1,134 s on 32 vCPUs (AMD EPYC).", "rev-vdW-DF2 relaxation in VASP, after a rough warm-up in PBEsol (148 atoms): 2,061 s on 16 vCPUs (AMD EPYC).", "rev-vdW-DF2 force constants and dipole derivatives by finite differences in VASP, after a rough warm-up in PBEsol (148 atoms): 12,250 s on 16 vCPUs (AMD EPYC).", "rev-vdW-DF2 forces in two fields along the normal in VASP, after a rough warm-up in PBEsol (148 atoms): 1,442 s on 16 vCPUs (AMD EPYC).", "PBEsol relaxation in VASP, after a rough warm-up in PBEsol (148 atoms): 868 s on 16 vCPUs (AMD EPYC).", "PBEsol force constants and dipole derivatives by finite differences in VASP, after a rough warm-up in PBEsol (148 atoms): 5,497 s on 16 vCPUs (AMD EPYC).", "PBEsol Born charges by perturbation theory in VASP, after a rough warm-up in PBEsol (148 atoms): 2,257 s on 16 vCPUs (AMD EPYC).", "PBEsol forces in two fields along the normal in VASP, after a rough warm-up in PBEsol (148 atoms): 638 s on 16 vCPUs (AMD EPYC)."]}